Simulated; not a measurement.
{"formula": "FeCoSb6", "space_group": "C2/m", "property": "Mössbauer parameters", "of": {"nucleus": "121Sb"}, "method": {"name": "r²SCAN", "program": "dft", "known_error": "In our tests its isomer shifts missed 16 measured ones by 0.5 mm/s on average, and its quadrupole couplings missed 83 measured ones of various elements, three of them Sb's, by 10% in the median."}, "notes": ["The parameters are for atoms at rest. Velocities are for the γ ray of 37.13 keV. The coupling is eQVzz, for the ground level's tabulated quadrupole moment Q of −543 mb (Stone, IAEA, INDC(NDS)-0833, 2021). A site's number counts its element's sites in the structure's order.", "The hyperfine field rests on the calculated magnetic order, leaves out its orbital and dipolar parts, and isn't given as a value. At Sb in Pd₂MnSb it was 15% too large (Phys. Rev. C 13, OSTI 7362589).", "The isomer shift is against InSb, from the density at the nucleus by a straight line that is fitted to the measured shifts of 16 sites. In our tests that line put InSb itself at +0.47 mm/s, and not at zero. How well it ranks similar crystals hasn't been tested.", "Spin–orbit coupling is left out, which can move the gradients at and beside Sb. In our tests it moved some heavy elements' by next to nothing, and Bi's in Bi₂Se₃ by over half.", "The gradients are those of the magnetic state, whose order, uneven filling of the orbitals or slight distortion can give a site a gradient or an asymmetry that the structure's symmetry forbids.", "The remaining notes are on the crystal's structure and ground state.", "r²SCAN puts the magnetic metals Cr, Fe and Co too low in energy beside many of their compounds, so one that has been made can seem unstable, most of all where that element is among its competing phases.", "r²SCAN can give a metal moments that are too large, or that the real one lacks, and can choose the wrong order."], "caution": "The crystal's structure or ground state is in some doubt; see the notes after the results.", "values": {"sites": {"Sb1": {"isomer_shift_mm_per_s": -0.54, "quadrupole_coupling_mm_per_s": 7.84, "Vzz_1e21_V_per_m2": -17.9, "asymmetry": 0.66, "Vzz_axis": "along b", "contact_hyperfine_field_T": null}, "Sb2": {"isomer_shift_mm_per_s": -0.81, "quadrupole_coupling_mm_per_s": 8.16, "Vzz_1e21_V_per_m2": -18.6, "asymmetry": 0.7, "Vzz_axis": "along b", "contact_hyperfine_field_T": null}, "Sb3": {"isomer_shift_mm_per_s": -0.66, "quadrupole_coupling_mm_per_s": 7.95, "Vzz_1e21_V_per_m2": -18.1, "asymmetry": 0.64, "Vzz_axis": "at 29° to its shortest bond (to Co)", "contact_hyperfine_field_T": null}, "Sb4": {"isomer_shift_mm_per_s": -0.66, "quadrupole_coupling_mm_per_s": 8.06, "Vzz_1e21_V_per_m2": -18.4, "asymmetry": 0.64, "Vzz_axis": "at 32° to its shortest bond (to Co)", "contact_hyperfine_field_T": null}}, "mean_isomer_shift_mm_per_s": -0.67}, "structure": {"cell": {"a": 12.82, "b": 9.114, "c": 9.111, "beta": 134.62}, "sites": [["Fe", "4e", 0.25, 0.25, 0], ["Co", "4f", 0.25, 0.25, 0.5], ["Sb", "4i", 0.1592, 0, 0.8191], ["Sb", "4i", 0.1689, 0, 0.5119], ["Sb", "8j", 0.0017, 0.3418, 0.3375], ["Sb", "8j", 0.1581, 0.1641, 0.1604]], "relaxed_in": "r²SCAN", "starting_structure": "a calculated one from the Alexandria database"}, "ground_state": {"method": "r²SCAN", "program": "dft", "energy_above_hull_meV_per_atom": 26, "magnetic_order": "antiferromagnetic"}, "notes_on_the_results": {"notes": ["At Sb1 the calculation gives a contact hyperfine field of zero.", "At Sb2 the calculation gives a contact hyperfine field of zero.", "At Sb3 the calculation gives a contact hyperfine field of size 0.4 T.", "At Sb4 the calculation gives a contact hyperfine field of size 3.8 T.", "By Löwdin's projections, Sb2's valence shell holds 1.72 s and 3.28 p electrons, of which the p orbital along the axis of Vzz holds 1.21 electrons, and the two across it 1.04 each on average; Sb3's valence shell holds 1.71 s and 3.32 p electrons, of which the p orbital along the axis of Vzz holds 1.22 electrons, and the two across it 1.05 each on average; Sb4's valence shell holds 1.71 s and 3.32 p electrons, of which the p orbital along the axis of Vzz holds 1.22 electrons, and the two across it 1.05 each on average. These counts move charge from anions to cations, so they compare only between sites with like neighbours, and to about 0.03 electron. In our tests an imbalance of under 0.2 electron followed the gradient poorly. In a few test crystals an s electron was worth about −19 mm/s of shift, and a p electron +1.", "The remaining notes are on the crystal's structure and ground state.", "The ground state's bands, in r²SCAN, touch or overlap only slightly, and that functional can close a real gap."]}, "run_times": {"this_property": ["r²SCAN single point with electric field gradients, 2 runs (32 atoms, spin-polarised): 2.8 min (128 k-points) and 3.5 min (90 k-points) on 16 vCPUs.", "r²SCAN single point (32 atoms, 128 k-points, spin-polarised): 4.3 min on 16 vCPUs (AMD EPYC).", "Together these used 2.8 vCPU-hours."]}}